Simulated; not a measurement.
{"formula": "HgF", "space_group": "I4/mmm", "property": "relaxed structure and ground state", "method": {"name": "HSEsol", "program": "dft", "in_general": "The crystal is relaxed with density functional theory in a plane-wave PAW code, using HSEsol, a hybrid of PBEsol with a quarter of exact exchange at short range, with spin. DFT starts from a learned potential's guess (PET-MAD or PET-OMat) where that lies near the starting structure, and from the starting structure too where the guess goes far. A few collinear magnetic orders are tried wherever a moment survives, and the relaxation keeps the starting symmetry unless such an order lowers it. All this is at 0 K, for perfectly ordered crystals, without zero-point energy, spin–orbit coupling, a Hubbard U or long-range dispersion forces. Here r²SCAN relaxes each crystal first and searches its magnetic orders. HSEsol then relaxes it again on a coarser k-mesh, and its energy is corrected to the usual mesh by the change that r²SCAN shows between the two. In HSE06, where we tested it, that leaves an error of about 2 meV per atom in an insulator, and up to 20 in a metal. Where both functionals give a crystal no moments and a gap of over 0.15 eV, and r²SCAN shows that the coarser mesh displaces its structure, that is corrected in the same way.", "caveats": ["HSEsol keeps HSE06's screening length, which HSE06's authors chose partly by its agreement with 13 solids' measured band gaps, and this crystal may have been among them."]}, "structure": {"cell": {"a": 3.667, "c": 10.861}, "sites": [["Hg", "4e", 0, 0, 0.1159], ["F", "4e", 0, 0, 0.3102]], "relaxed_in": "HSEsol", "starting_structure": "a measured one from the Crystallography Open Database", "before_relaxation": {"space_group": "I4/mmm", "cell": {"a": 3.66, "c": 10.9}, "sites": [["Hg", "4e", 0, 0, 0.111], ["F", "4e", 0, 0, 0.323]]}}, "values": {"volume_Å3_per_atom": 18.25, "density_g_per_cm3": 9.99, "formation_energy_eV_per_atom": -1.254, "band_gap_eV": 2.42, "least_direct_gap_eV": 3.84, "magnetic_order": "none"}, "measured": ["Measured at an unlisted temperature: a = 3.660 Å and c = 10.900 Å (Wyckoff, Crystal Structures, volume 1, 1963; COD 9008977). The relaxed volume is the same. In the measured cell, the relaxed fractional coordinates put every atom within 0.14 Å of its measured place."], "notes_on_the_results": {"notes": ["Relaxed HgF: space group I4/mmm, 4 atoms in the primitive cell, 18.25 Å³ per atom, 9.99 g/cm³", "Neighbours: Hg has 5 F (1 at 2.11 and 4 at 2.71 Å) and 1 Hg at 2.52 Å. F has 5 Hg (1 at 2.11 and 4 at 2.71 Å).", "The strongest bonds, judged by their lengths, form separate Hg₂F₂ groups, and the shortest contact between those is Hg–F at 2.71 Å.", "Formation energy: −1.254 eV per atom, from solid Hg (space group R-3m) and F₂ molecules.", "Magnetism: no moments.", "r²SCAN had relaxed the crystal to 18.48 Å³ per atom.", "Band gap (HSEsol): 2.42 eV, indirect, from the zone-boundary point k = (0.5, 0.5, 0.5) to the zone-boundary point k = (0, 0, 1). The least direct gap is 3.84 eV, at the zone-boundary point k = (0, 0, 1). On this structure r²SCAN's gap is 2.03 eV, and its least direct gap is 3.14 eV. Here k is in the reciprocal axes of the conventional cell."]}, "run_times": {"this_calculation": ["r²SCAN single point, 3 runs (4 atoms): from 2 s (75 k-points) to 3 s (512 k-points) on 4 vCPUs (AMD EPYC), summing to 8 s.", "r²SCAN relaxation, 2 runs (4 atoms): 4 s (147 k-points, 7 steps) and 4 s (512 k-points, 2 steps) on 4 vCPUs (AMD EPYC).", "HSEsol relaxation (4 atoms, 75 k-points, 7 steps): 28 s on 16 vCPUs (AMD EPYC).", "r²SCAN single point with band energies, 2 runs (4 atoms, 147 k-points): 2 s (bands at 13 k-points) and 5 s (bands at 87 k-points) on 4 vCPUs.", "HSEsol single point with band energies (4 atoms, 147 k-points, bands at 3 k-points): 11 s on 16 vCPUs (AMD EPYC).", "Together these used 12 vCPU-minutes."]}}